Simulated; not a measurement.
{"formula": "Sr3Pt2Sn2", "space_group": "Pbcm", "property": "electric field gradients and quadrupole couplings", "method": {"name": "r²SCAN", "program": "dft", "known_error": "These runs use's own PAW data, which differ from the ground state's."}, "notes": ["The gradients are for atoms at rest. Vzz is the tensor's principal value of largest size. A coupling is the size of eQVzz/h, for the isotope's tabulated quadrupole moment Q (Stone, IAEA, INDC(NDS)-0833, 2021). A site's number counts its element's sites in the structure's order.", "Spin–orbit coupling is left out, which can move the gradients at and beside Pt and Sn. In our tests it moved some heavy elements' by next to nothing, and Bi's in Bi₂Se₃ by over half.", "We haven't compared a gradient at Pt with measurement, so the known error doesn't cover it."], "caution": "Some of these results are doubtful; see the notes after them.", "structure": {"cell": {"a": 6.122, "b": 8.852, "c": 14.246}, "sites": [["Sr", "4d", 0.1458, 0.2506, 0.25], ["Sr", "8e", 0.3534, 0.6072, 0.0987], ["Pt", "8e", 0.1154, 0.5331, 0.588], ["Sn", "4c", 0.1343, 0.25, 0], ["Sn", "4d", 0.3393, 0.9036, 0.25]], "relaxed_in": "r²SCAN", "starting_structure": "a calculated one from the Alexandria database"}, "values": {"sites": {"Sr1": {"Vzz_1e21_V_per_m2": 4.73, "asymmetry": 0.69, "isotope": "87Sr", "quadrupole_coupling_size_MHz": 34.9, "highest_NQR_line_MHz": 5.58}, "Sr2": {"Vzz_1e21_V_per_m2": -6.61, "asymmetry": 0.73, "isotope": "87Sr", "quadrupole_coupling_size_MHz": 48.7, "highest_NQR_line_MHz": 7.76}, "Pt": {"Vzz_1e21_V_per_m2": 38.2, "asymmetry": 0.34, "Vzz_axis": "at 88° to its shortest bond (to Sn)"}, "Sn1": {"Vzz_1e21_V_per_m2": 5.28, "asymmetry": 0.02}, "Sn2": {"Vzz_1e21_V_per_m2": -5.25, "asymmetry": 0.99}}}, "ground_state": {"method": "r²SCAN", "program": "dft", "energy_above_hull_meV_per_atom": 0, "magnetic_order": "none"}, "notes_on_the_results": {"notes": ["By Löwdin's projections in the DFT code, Pt's d orbitals hold 9.12 electrons, and dxy + dx²−y² − (dxz + dyz)/2 − dz² is −0.14, with z along the axis of Vzz. These counts move charge from anions to cations, so they compare only between sites with like neighbours, and to about 0.03 electron. A positive imbalance makes Vzz more positive, but uneven p orbitals, which aren't counted, often outweigh it.", "The gradient at Pt is what is left of large parts that cancel.", "At Sr1, Sr2, Sn1 and Sn2, a coarser mesh of k-points may change the gradient by up to a quarter, or by 0.04 × 10²¹ V/m² where it is small.", "Where the asymmetry is near 1, Vzz's sign and axis say little."]}, "run_times": {"this_property": ["r²SCAN single point with electric field gradients (28 atoms, 126 k-points): 2.2 min on 4 vCPUs (Intel Xeon).", "r²SCAN single point with electric field gradients on a coarser k-mesh as a check (28 atoms, 105 k-points): 2.7 min on 4 vCPUs (Intel Xeon).", "r²SCAN single point (28 atoms, 120 k-points): 80 s on 16 vCPUs (Intel Xeon).", "Together these used 41 vCPU-minutes."]}}